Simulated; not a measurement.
{"formula": "ZnSeO4", "space_group": "Cmcm", "property": "Seebeck coefficient against doping and temperature", "of": {"carriers": "electrons"}, "method": {"name": "Boltzmann equation at a constant relaxation time, on r²SCAN's bands with spin–orbit coupling", "program": "The DFT code and BoltzTraP2 26.3.1", "known_error": "In our only tests with gaps over 1 eV in r²SCAN, on three oxides and TiCoSb, whose gaps reach 2.2 eV, it fell short of all 14 measured coefficients, typically by a third."}, "notes": ["BoltzTraP2 interpolated the bands from 166 k-points that symmetry leaves distinct, and misses further points near the edges by about 1 meV.", "Each mass is that of one parabolic band with as many electrons and the same conductivity or Seebeck coefficient.", "The values without an axis are for grains of all orientations side by side.", "While one sign of carrier conducts, the coefficient depends on how the relaxation time changes with energy, and not on its length. The second set of values has scattering in proportion to the density of states, which in doped crystals missed measurements by more, nearly always falling short, and sometimes had the wrong sign.", "The highest power factor is sought among the dopings of 10¹⁷ to 10²¹ per cm³ that give the coefficient the carriers' own sign, and leave the Fermi level within 0.5 eV of the gap.", "Doping only moves the Fermi level in the static crystal's bands, which is crude at 10²¹ per cm³. Phonon drag and polarons are left out, and whether the crystal can be so doped or so heated isn't calculated.", "The remaining notes are on the crystal's structure and ground state.", "The gap in r²SCAN is typically 20 to 30% too narrow, by our tests."], "caution": "Some of these results are doubtful; see the notes after them.", "structure": {"cell": {"a": 5.482, "b": 8.143, "c": 6.526}, "sites": [["Zn", "4a", 0, 0, 0], ["Se", "4c", 0, 0.3509, 0.25], ["O", "8f", 0, 0.2437, 0.0391], ["O", "8g", 0.2456, 0.4723, 0.25]], "relaxed_in": "r²SCAN", "starting_structure": "a calculated one from the Open Quantum Materials Database"}, "values": {"net_doping_per_cm3": [1e+18, 1e+19, 1e+20, 1e+21], "seebeck_coefficient_microvolt_per_K": {"300 K": [-374, -186, -55, null], "600 K": [-464, -270, -104, null], "900 K": [-518, -322, -143, null]}, "seebeck_coefficient_with_scattering_by_density_of_states_microvolt_per_K": {"300 K": [-324, -144, -34, null], "600 K": [-414, -222, -68, null], "900 K": [-466, -271, -100, null]}, "seebeck_coefficient_by_axis_microvolt_per_K": {"a": {"300 K": [-374, -186, -56, null], "600 K": [-465, -270, -105, null], "900 K": [-519, -323, -145, null]}, "b": {"300 K": [-374, -186, -55, null], "600 K": [-464, -269, -104, null], "900 K": [-517, -321, -142, null]}, "c": {"300 K": [-374, -186, -55, null], "600 K": [-464, -269, -104, null], "900 K": [-517, -321, -143, null]}}, "conductivity_over_relaxation_time_1e18_per_ohm_m_s": {"300 K": [0.071, 0.7, 6.6, null], "600 K": [0.069, 0.68, 6.5, null], "900 K": [0.066, 0.66, 6.3, null]}, "conductivity_over_relaxation_time_by_axis_1e18_per_ohm_m_s": {"a": {"300 K": [0.087, 0.87, 8.2, null], "600 K": [0.085, 0.84, 8.1, null], "900 K": [0.082, 0.82, 7.9, null]}, "b": {"300 K": [0.068, 0.67, 6.3, null], "600 K": [0.065, 0.65, 6.1, null], "900 K": [0.063, 0.63, 6.0, null]}, "c": {"300 K": [0.058, 0.58, 5.4, null], "600 K": [0.056, 0.56, 5.3, null], "900 K": [0.054, 0.54, 5.1, null]}}, "fermi_level_above_the_conduction_band_bottom_eV": {"300 K": [-0.05, 0.03, 0.19, null], "600 K": [-0.15, -0.02, 0.18, null], "900 K": [-0.27, -0.09, 0.16, null]}, "conductivity_mass_in_electron_masses": {"300 K": [0.4, 0.4, 0.43, null], "600 K": [0.41, 0.41, 0.43, null], "900 K": [0.42, 0.43, 0.45, null]}, "seebeck_mass_in_electron_masses": {"300 K": [0.39, 0.39, 0.4, null], "600 K": [0.4, 0.4, 0.41, null], "900 K": [0.4, 0.4, 0.41, null]}, "highest_power_factor_over_relaxation_time_1e10_W_per_m_K2_s": {"300 K": 2.6, "600 K": 7.3, "900 K": 13}, "doping_at_that_power_factor_per_cm3": {"300 K": 2e+19, "600 K": 6e+19, "900 K": 1e+20}, "seebeck_coefficient_at_that_power_factor_microvolt_per_K": {"300 K": -132, "600 K": -134, "900 K": -136}, "gap_of_these_bands_eV": 2.88}, "ground_state": {"method": "r²SCAN", "program": "dft", "energy_above_hull_meV_per_atom": 0, "magnetic_order": "none"}, "notes_on_the_results": {"notes": ["The bands have a gap of 2.88 eV, against a gap of 2.89 eV without spin–orbit coupling.", "Within 0.3 eV of their bottom, the conduction bands have minima at Γ (one valley).", "A null Seebeck coefficient at one doping is where the Fermi level would lie over 0.5 eV beyond the gap, which wasn't calculated."]}, "run_times": {"this_property": ["r²SCAN+SOC single point with band energies, 3 runs (12 atoms, 60 k-points): from 10 s (bands at 33 k-points) to 31 s (bands at 110 k-points) on 16 vCPUs (Intel Xeon), summing to 55 s.", "BoltzTraP2, band interpolation and Boltzmann transport (12 atoms, 9 bands, 166 irreducible k-points): 6 s on 4 vCPUs (AMD EPYC).", "BoltzTraP2, band interpolation and search for valleys (12 atoms, 9 bands, 166 irreducible k-points): 2 s on 4 vCPUs (AMD EPYC).", "Together these used 15 vCPU-minutes."]}}